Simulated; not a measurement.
{"formula": "Ba3Rh2In3", "space_group": "Cmcm", "property": "electric field gradients and quadrupole couplings", "method": {"name": "r²SCAN", "program": "dft", "known_error": "In our tests on 74 crystals, 83 quadrupole couplings of various elements lay typically 10% from the measured ones, and within 25% four times in five, though small ones can be far off."}, "notes": ["The gradients are for atoms at rest. Vzz is the tensor's principal value of largest size. A coupling is the size of eQVzz/h, for the isotope's tabulated quadrupole moment Q (Stone, IAEA, INDC(NDS)-0833, 2021). A site's number counts its element's sites in the structure's order.", "Spin–orbit coupling is left out, which can move the gradients at and beside In. In our tests it moved some heavy elements' by next to nothing, and Bi's in Bi₂Se₃ by over half."], "caution": "Some of these results are doubtful; see the notes after them.", "values": {"sites": {"Ba1": {"Vzz_1e21_V_per_m2": -3.96, "asymmetry": 0.09, "isotope": "137Ba", "quadrupole_coupling_size_MHz": 22.6, "highest_NQR_line_MHz": 11.3}, "Ba2": {"Vzz_1e21_V_per_m2": 8.23, "asymmetry": 0.52, "isotope": "137Ba", "quadrupole_coupling_size_MHz": 46.9, "highest_NQR_line_MHz": 24.5}, "Rh": {"Vzz_1e21_V_per_m2": -3.76, "asymmetry": 0.22}, "In1": {"Vzz_1e21_V_per_m2": 16.9, "asymmetry": 0.58, "Vzz_axis": "along a", "isotope": "115In", "quadrupole_coupling_size_MHz": 316, "highest_NQR_line_MHz": 51.2}, "In2": {"Vzz_1e21_V_per_m2": 6.33, "asymmetry": 0.58, "Vzz_axis": "at 70° to its shortest bond (to Rh)", "isotope": "115In", "quadrupole_coupling_size_MHz": 118, "highest_NQR_line_MHz": 19.2}}}, "structure": {"cell": {"a": 4.513, "b": 12.562, "c": 17.13}, "sites": [["Ba", "4c", 0, 0.15, 0.25], ["Ba", "8f", 0, 0.4448, 0.1036], ["Rh", "8f", 0, 0.2626, 0.612], ["In", "4c", 0, 0.8514, 0.25], ["In", "8f", 0, 0.1733, 0.0373]], "relaxed_in": "r²SCAN", "starting_structure": "a calculated one from the Alexandria database"}, "ground_state": {"method": "r²SCAN", "program": "dft", "energy_above_hull_meV_per_atom": 25, "magnetic_order": "none"}, "notes_on_the_results": {"notes": ["By Löwdin's projections, In1's p orbital along the axis of Vzz holds 0.60 electrons, and the two across it 0.77 each on average; In2's p orbital along the axis of Vzz holds 0.65 electrons, and the two across it 0.65 each on average. These counts move charge from anions to cations, so they compare only between sites with like neighbours, and to about 0.03 electron. In our tests an imbalance of under 0.2 electron followed the gradient poorly.", "At Ba1, Ba2 and Rh, a coarser mesh of k-points may change the gradient by up to a quarter, or by 0.04 × 10²¹ V/m² where it is small."]}, "run_times": {"this_property": ["r²SCAN single point with electric field gradients, 2 runs (16 atoms): 17 s (192 k-points) and 33 s (450 k-points) on 16 vCPUs (AMD EPYC).", "r²SCAN single point (16 atoms, 192 k-points): 22 s on 16 vCPUs (AMD EPYC).", "Together these used 19 vCPU-minutes."]}}